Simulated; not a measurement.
{"material": "amorphous SiO₂/largely crystalline HfO₂ with an oxide layer of 50% Ba and 50% Yb", "family": "dipole layers between amorphous silica and largely crystalline hafnia", "design": {"dopant": "Ba", "codopant": "Yb", "share": 50}, "added_cations_1e14_per_cm2": {"Ba": 3.63, "Yb": 3.63}, "method": "Learned potentials made this structure. NEP89 quenched the two films, and PET-MAD relaxed them, and then, with every mass set to 25 u, melted the middle of the stack at 5000 K, held it at 3200 K for 4.5 ps, cooled it to 1400 K in 9 ps and then to 100 K, and relaxed it. r²SCAN in VASP at 420 eV (PAW, Γ point, dipole correction) then relaxed it for up to 12 steps, towards 0.12 eV/Å. Atoms tagged 0 stayed where the potentials put them, and those tagged 2 moved as one body. A threshold shift is the vacuum step of a blank, which is the same stack with a layer of HfO₂, less this stack's. The learned potential is poor for open 4f shells, so it melted Lu in place of Yb, and only the DFT relaxation tells the two apart. There Yb is trivalent, with its 4f electrons held in the core, so their levels are left out of the gap. Our DFT code has no PAW file of Eu, Gd or Yb with 4f in the core, so VASP calculated these cells. The undoped ones are our DFT code's.", "check_against_measurements": "This method missed its check: for six elements, differences between mean shifts were 0.32 V off, where 0.25 was allowed and predicting no change gives 0.44. That supports a large change's direction, and not its size. The other quantities are unchecked. No measured shift was compared for Ba. No measured shift was compared for Yb.", "limits": "There is no silicon channel, gate metal or fixed charge, and the layer was put at the interface by hand. The potentials have no explicit long-range electrostatics. PET-MAD's energies favour large dipoles more than r²SCAN's do, so it probably exaggerates differences between layers. The slab's free faces can set its gap. The melt's height is fixed by an assumed volume for each oxide, which the added thickness mostly repeats.", "note": "This is one small glass. Its step scatters from glass to glass by 0.6 to 1.2 V, depending on the layer, so only the mean of many is a prediction. A state's shares are of its weight inside VASP's PAW spheres, and another division would give other shares.", "zero_of_the_shifts": "The blank only adds HfO₂ to HfO₂, which should shift nothing, yet its vacuum step lies 0.26 ± 0.05 V from that of the stack with no layer, for an unknown cause. So the zero of these shifts is unsure by about that much, and those from the blank were mostly more negative than the measured ones.", "threshold_shift_of_all_cells_V": {"mean": -0.922, "standard_error": 0.08, "cells": 127, "mean_from_the_stack_with_no_layer": -0.654}, "r2SCAN": {"vacuum_step_hafnia_less_silica_eV": -1.269, "slab_gap_eV": 3.882, "highest_filled_state_shares": {"O": 0.8, "Si": 0.0, "Hf": 0.01, "Ba": 0.02, "Yb": 0.17}, "lowest_empty_state_shares": {"O": 0.14, "Si": 0.0, "Hf": 0.86, "Ba": 0.0, "Yb": 0.0}, "threshold_shift_V": -0.561, "largest_force_left_eV_per_angstrom": 0.227, "dopants": {"Ba": {"effective_coordination_number": 5.71, "oxygen_bond_angstrom": 2.749, "share_of_its_oxygens_on_Si": 0.42, "share_of_its_oxygens_on_Hf": 0.62}, "Yb": {"effective_coordination_number": 5.33, "oxygen_bond_angstrom": 2.188, "share_of_its_oxygens_on_Si": 0.5, "share_of_its_oxygens_on_Hf": 0.5}}, "Si_O_Si_bridges": 42, "oxygens_on_one_Si": 12, "O_O_bonds": 0}, "structure_from_the_learned_potentials": {"cell_angstrom": [10.5, 10.5, 29.0], "elements": "O O Si O O Si O O O O Si Si O Si O O Si Si Si O Si O O O Si Si O O O O Si Si O O O O Si O O O O O Si O Si Si O Si O O O O Si O O O O O O O O Si O Si Si Si O O Si O O O O O Hf O O O O O O Hf Hf Hf Hf O Hf Hf O O O O O O O Hf O Hf O O O O O O Hf O Hf Hf O O Hf O Hf O O O O O Hf Hf Hf O O Hf O O O Hf O O O Hf Hf O O Hf O O O O Hf Hf O O O O Ba O O Yb O Yb Ba O O Yb O O O Ba Ba Yb", "tags": "100111001101111001110010100101000110100000010100001100010110011111110101211221212111122111112222212112211222112221221111111122221112212212112222111111111111111111", "positions_angstrom": [[6.355, 7.494, 13.233], [4.109, 6.675, 7.292], [1.584, 4.051, 7.815], [8.709, 3.466, 12.335], [6.938, 5.77, 11.246], [1.83, 2.879, 10.342], [2.352, 7.379, 5.538], [8.678, 5.124, 7.432], [2.131, 1.58, 9.425], [8.875, 3.454, 9.563], [1.629, 8.667, 6.259], [7.206, 6.123, 12.853], [3.084, 6.975, 12.758], [1.961, 8.53, 9.467], [4.808, 8.158, 11.222], [1.655, 8.47, 7.885], [7.398, 9.168, 8.348], [3.696, 6.946, 11.262], [8.242, 10.227, 11.171], [1.488, 4.581, 17.801], [3.836, 0.393, 6.117], [2.869, 3.189, 7.347], [4.387, 5.558, 10.894], [0.127, 3.354, 7.651], [2.628, 4.18, 16.68], [7.943, 5.652, 6.068], [7.91, 9.407, 5.248], [0.678, 8.789, 10.438], [6.96, 10.434, 7.428], [2.637, 7.19, 10.061], [5.672, 6.67, 7.712], [6.789, 10.482, 5.807], [5.194, 10.15, 5.567], [3.056, 9.686, 9.684], [4.907, 9.596, 13.408], [5.534, 3.272, 6.473], [0.48, 9.188, 12.015], [0.074, 8.82, 5.771], [6.182, 8.06, 8.407], [6.534, 6.389, 6.38], [7.602, 4.289, 5.196], [2.514, 9.981, 5.865], [3.943, 3.288, 6.117], [4.604, 1.161, 10.3], [9.007, 8.393, 5.974], [5.78, 8.748, 12.378], [3.984, 0.674, 7.722], [2.973, 6.073, 6.286], [8.116, 2.613, 7.099], [3.692, 1.853, 5.363], [0.415, 2.659, 11.125], [1.751, 4.209, 9.43], [9.042, 3.619, 7.946], [3.614, 4.779, 5.463], [7.008, 1.477, 5.163], [5.162, 2.186, 12.823], [8.846, 6.849, 5.421], [3.109, 2.993, 11.365], [8.718, 6.58, 13.168], [8.65, 8.45, 7.572], [5.913, 5.393, 8.68], [3.47, 0.669, 9.252], [8.559, 1.286, 10.999], [9.252, 2.763, 11.003], [4.718, 2.448, 11.314], [5.81, 5.065, 10.305], [9.406, 9.601, 12.127], [5.726, 3.463, 10.518], [7.038, 2.917, 5.932], [8.074, 9.59, 9.715], [1.665, 5.462, 7.037], [6.878, 9.792, 11.877], [0.35, 6.068, 23.831], [2.29, 2.738, 16.163], [2.741, 4.598, 19.656], [7.991, 7.809, 21.822], [5.27, 0.814, 22.017], [8.865, 0.356, 17.996], [8.035, 2.558, 23.777], [3.987, 9.574, 20.204], [0.345, 2.568, 23.836], [5.254, 9.631, 18.477], [2.62, 7.816, 19.648], [0.124, 6.263, 17.822], [1.723, 6.365, 14.353], [0.343, 9.571, 23.837], [6.743, 4.309, 23.404], [8.068, 7.705, 19.702], [9.247, 9.602, 20.217], [3.873, 8.147, 18.021], [3.928, 6.064, 20.127], [9.195, 6.079, 20.261], [7.991, 4.307, 21.819], [8.035, 9.554, 23.783], [5.27, 4.314, 22.014], [1.493, 7.819, 23.408], [0.02, 0.816, 22.02], [2.609, 0.721, 19.732], [2.741, 7.825, 21.821], [3.564, 2.612, 19.949], [8.856, 3.212, 15.103], [7.991, 0.806, 21.824], [5.27, 7.817, 22.016], [8.736, 2.571, 20.014], [5.108, 2.507, 17.857], [0.018, 7.819, 22.021], [4.155, 2.564, 22.303], [6.741, 7.809, 23.407], [3.65, 0.442, 17.921], [5.573, 2.27, 15.986], [1.491, 0.819, 23.411], [8.04, 6.053, 23.777], [9.406, 2.563, 22.306], [6.067, 1.05, 18.868], [5.594, 2.562, 23.831], [2.786, 9.57, 23.782], [1.39, 6.14, 19.661], [1.48, 9.455, 19.96], [7.991, 4.507, 19.501], [2.536, 9.417, 16.646], [0.008, 9.698, 18.492], [1.365, 8.026, 17.923], [0.663, 10.076, 16.554], [7.917, 0.698, 19.667], [2.742, 4.317, 21.818], [2.791, 6.069, 23.772], [2.788, 2.572, 23.78], [9.408, 6.063, 22.305], [2.67, 7.989, 15.298], [6.788, 9.274, 19.664], [6.508, 3.703, 18.411], [9.404, 9.566, 22.309], [6.74, 0.809, 23.408], [6.875, 6.309, 19.027], [5.598, 6.062, 23.828], [4.158, 6.066, 22.3], [0.925, 1.108, 18.895], [0.02, 4.314, 22.02], [9.224, 4.822, 17.988], [0.202, 6.27, 15.77], [1.496, 4.316, 23.406], [4.154, 9.566, 22.307], [5.593, 9.562, 23.835], [2.741, 0.823, 21.825], [7.413, 0.579, 14.444], [1.503, 10.383, 12.434], [2.164, 2.235, 13.732], [9.298, 7.897, 18.083], [3.011, 5.31, 15.595], [5.487, 0.254, 15.149], [5.906, 9.287, 16.621], [9.498, 4.762, 13.94], [5.503, 6.258, 16.745], [6.836, 4.933, 13.886], [3.189, 0.061, 15.118], [2.878, 9.161, 13.528], [0.766, 8.093, 13.212], [1.055, 4.705, 13.562], [3.881, 4.237, 17.805], [8.88, 9.049, 14.885], [10.133, 2.467, 17.087], [7.142, 2.677, 14.031]]}, "structure_after_r2SCAN": {"cell_angstrom": [10.5, 10.5, 29.0], "elements": "O O Si O O Si O O O O Si Si O Si O O Si Si Si O Si O O O Si Si O O O O Si Si O O O O Si O O O O O Si O Si Si O Si O O O O Si O O O O O O O O Si O Si Si Si O O Si O O O O O Hf O O O O O O Hf Hf Hf Hf O Hf Hf O O O O O O O Hf O Hf O O O O O O Hf O Hf Hf O O Hf O Hf O O O O O Hf Hf Hf O O Hf O O O Hf O O O Hf Hf O O Hf O O O O Hf Hf O O O O Ba O O Yb O Yb Ba O O Yb O O O Ba Ba Yb", "tags": "100111001101111001110010100101000110100000010100001100010110011111110101211221212111122111112222212112211222112221221111111122221112212212112222111111111111111111", "positions_angstrom": [[6.252, 7.634, 13.152], [4.109, 6.675, 7.292], [1.584, 4.051, 7.815], [8.608, 3.674, 12.247], [6.736, 5.827, 11.228], [1.752, 2.887, 10.36], [2.352, 7.379, 5.538], [8.678, 5.124, 7.432], [2.066, 1.62, 9.395], [8.802, 3.513, 9.534], [1.629, 8.667, 6.259], [7.136, 6.289, 12.751], [3.097, 7.081, 12.703], [1.816, 8.618, 9.462], [4.756, 8.144, 11.047], [1.655, 8.47, 7.885], [7.398, 9.168, 8.348], [3.593, 6.99, 11.171], [8.079, 10.352, 11.129], [1.312, 4.883, 17.46], [3.836, 0.393, 6.117], [2.869, 3.189, 7.347], [4.194, 5.584, 10.722], [0.127, 3.354, 7.651], [2.548, 4.519, 16.431], [7.943, 5.652, 6.068], [7.91, 9.407, 5.248], [0.452, 8.971, 10.269], [6.96, 10.434, 7.428], [2.397, 7.277, 10.132], [5.672, 6.67, 7.712], [6.789, 10.482, 5.807], [5.194, 10.15, 5.567], [2.947, 9.738, 9.715], [4.712, 9.664, 13.209], [5.534, 3.272, 6.473], [0.241, 9.308, 11.855], [0.074, 8.82, 5.771], [6.182, 8.06, 8.407], [6.534, 6.389, 6.38], [7.602, 4.289, 5.196], [2.514, 9.981, 5.865], [3.943, 3.288, 6.117], [4.51, 1.194, 10.309], [9.007, 8.393, 5.974], [5.633, 8.823, 12.226], [3.984, 0.674, 7.722], [2.973, 6.073, 6.286], [8.116, 2.613, 7.099], [3.692, 1.853, 5.363], [0.302, 2.707, 11.086], [1.749, 4.214, 9.435], [9.042, 3.619, 7.946], [3.614, 4.779, 5.463], [7.008, 1.477, 5.163], [5.112, 2.146, 12.845], [8.846, 6.849, 5.421], [2.963, 2.928, 11.476], [8.654, 6.747, 12.891], [8.65, 8.45, 7.572], [5.913, 5.393, 8.68], [3.403, 0.7, 9.237], [8.417, 1.411, 11.018], [9.147, 2.874, 10.984], [4.583, 2.442, 11.372], [5.664, 5.075, 10.277], [9.181, 9.671, 12.108], [5.568, 3.495, 10.593], [7.038, 2.917, 5.932], [8.071, 9.676, 9.682], [1.665, 5.462, 7.037], [6.661, 9.92, 11.699], [0.088, 6.431, 23.453], [2.49, 3.0, 16.024], [2.548, 4.958, 19.318], [7.728, 8.172, 21.444], [5.008, 1.177, 21.639], [8.628, 0.682, 17.65], [7.772, 2.92, 23.398], [3.76, 9.926, 19.84], [0.082, 2.931, 23.458], [5.015, 9.993, 18.086], [2.394, 8.161, 19.298], [-0.099, 6.596, 17.539], [1.577, 6.593, 14.084], [0.081, 9.934, 23.459], [6.48, 4.672, 23.026], [7.815, 8.055, 19.329], [8.994, 9.953, 19.855], [3.626, 8.504, 17.673], [3.683, 6.456, 19.802], [8.958, 6.454, 19.889], [7.728, 4.67, 21.44], [7.772, 9.917, 23.404], [5.007, 4.677, 21.636], [1.23, 8.182, 23.03], [-0.243, 1.179, 21.642], [2.402, 1.059, 19.386], [2.478, 8.188, 21.443], [3.323, 2.958, 19.601], [9.024, 3.22, 14.812], [7.728, 1.169, 21.446], [5.007, 8.18, 21.638], [8.503, 2.918, 19.647], [4.857, 2.859, 17.476], [-0.245, 8.182, 21.643], [3.892, 2.927, 21.925], [6.478, 8.172, 23.029], [3.395, 0.757, 17.571], [5.534, 2.596, 15.698], [1.228, 1.182, 23.033], [7.777, 6.416, 23.399], [9.143, 2.926, 21.927], [5.804, 1.394, 18.498], [5.331, 2.925, 23.453], [2.523, 9.933, 23.403], [1.174, 6.471, 19.292], [1.264, 9.794, 19.63], [7.708, 4.877, 19.148], [2.308, 9.745, 16.334], [-0.21, 10.039, 18.2], [1.107, 8.377, 17.611], [0.453, 10.464, 16.26], [7.645, 1.05, 19.294], [2.479, 4.68, 21.44], [2.528, 6.432, 23.394], [2.526, 2.935, 23.402], [9.145, 6.426, 21.927], [2.397, 8.276, 15.05], [6.554, 9.626, 19.255], [6.28, 3.989, 18.117], [9.141, 9.929, 21.93], [6.477, 1.172, 23.03], [6.648, 6.655, 18.647], [5.335, 6.425, 23.45], [3.895, 6.428, 21.921], [0.683, 1.425, 18.636], [-0.243, 4.676, 21.642], [8.982, 5.18, 17.657], [0.003, 6.491, 15.503], [1.233, 4.679, 23.028], [3.891, 9.929, 21.928], [5.33, 9.925, 23.456], [2.478, 1.186, 21.446], [7.235, 0.815, 14.214], [1.183, 10.565, 12.276], [1.371, 2.324, 13.765], [9.061, 8.239, 17.716], [2.89, 5.632, 15.328], [5.197, 0.672, 14.689], [5.626, 9.662, 16.231], [9.39, 5.062, 13.937], [5.228, 6.749, 16.216], [6.87, 5.164, 13.907], [2.929, 0.337, 14.76], [2.672, 9.364, 13.244], [0.702, 8.156, 12.907], [0.888, 4.92, 13.378], [3.763, 4.708, 17.572], [8.603, 9.478, 14.964], [9.935, 2.86, 17.046], [7.145, 2.885, 13.889]]}, "run_times": ["melt and quench of 2 cells with the learned potential PET-MAD, 64 runs (162 atoms): 2,030 to 5,521 s each on 4 vCPUs (AMD EPYC, Intel Xeon).", "r²SCAN relaxation in VASP, 128 runs (162 atoms): 865 to 6,816 s each on 16 vCPUs (AMD EPYC, Intel Xeon).", "HSE06 single point in VASP, 4 runs (162 atoms): 1,138 to 2,024 s each on 16 vCPUs (AMD EPYC, Intel Xeon)."]}